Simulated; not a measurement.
{"formula": "C10H12CoN6O6", "space_group": "C2/c", "property": "Bader charges", "method": {"name": "r²SCAN+rVV10, with Bader's analysis of the density", "program": "our DFT code", "known_error": "In our tests on over 100 crystals, our DFT code's and VASP's mean charges of an element differed by 0.01 e in the median, and by about 0.3 e at most, in perchlorates, where our DFT code's match a calculation with all the electrons."}, "notes": ["Sites are numbered by element in the order of the structure's list, and are given only where an element's atoms differ by 0.05 e or more.", "A Bader charge is not an oxidation state: in a salt it's usually smaller, and in an alloy it also counts how the atoms share the space.", "Our own script averages the atoms' charges, and gives any maximum of the density on a bond between two like atoms of a non-metal or metalloid to those atoms.", "The remaining notes are on the crystal's structure and ground state.", "Without a U, the gap in r²SCAN+rVV10 of a compound with moments on an open d shell can be several times too narrow.", "r²SCAN+rVV10 can choose the wrong magnetic order, or give one to a crystal that really has none."], "caution": "The crystal's structure or ground state is in some doubt; see the notes after the results.", "values": {"mean_charges_e": {"Co": 1.45, "C": 0.9, "O": -1.26, "N": -1.31, "H": 0.41}, "charges_of_unlike_sites_e": {"C1": 0.57, "C2": 0.52, "C3": 0.55, "C4": 1.13, "C5": 1.73, "H1": 0.11, "H2": 0.11, "H3": 0.65, "H4": 0.49, "H5": 0.5, "H6": 0.63}, "mean_basin_volumes_Å3": {"Co": 9.1, "C": 7.7, "O": 16.9, "N": 14.9, "H": 3.5}}, "structure": {"cell": {"a": 7.653, "b": 12.548, "c": 13.447, "beta": 90.64}, "sites": [["Co", "4e", 0, 0.2032, 0.25], ["C", "8f", 0.0139, 0.2377, 0.5722], ["C", "8f", 0.044, 0.2559, 0.4721], ["C", "8f", 0.1403, 0.1168, 0.0681], ["C", "8f", 0.1654, 0.0959, 0.965], ["C", "8f", 0.2273, 0.0564, 0.1502], ["O", "8f", 0.186, 0.082, 0.2381], ["O", "8f", 0.1644, 0.4851, 0.3718], ["O", "8f", 0.1947, 0.3137, 0.2632], ["N", "8f", 0.0344, 0.195, 0.0965], ["N", "8f", 0.0882, 0.1595, 0.8961], ["N", "8f", 0.2359, 0.4842, 0.0673], ["H", "8f", 0.0742, 0.2877, 0.629], ["H", "8f", 0.1281, 0.3188, 0.4461], ["H", "8f", 0.174, 0.3829, 0.2971], ["H", "8f", 0.1688, 0.4743, 0.5151], ["H", "8f", 0.2351, 0.5041, 0.1406], ["H", "8f", 0.2168, 0.1743, 0.7888]], "relaxed_in": "r²SCAN+rVV10", "starting_structure": "a measured one from the Crystallography Open Database"}, "ground_state": {"method": "r²SCAN+rVV10", "program": "our DFT code", "energy_above_hull_meV_per_atom": 140, "magnetic_order": "ferromagnetic", "kind_of_order_is_decided_in_this_method": false}, "notes_on_the_results": {"notes": ["The remaining notes are on the crystal's structure and ground state.", "Its volume ends 6% smaller than in the measured structure from which it began. The calculation leaves out thermal and zero-point expansion.", "The magnetic order is undecided, since the lowest states are too close to rank with confidence. The spins lie 7.3 Å or more apart and hardly couple, so they would be paramagnetic at all but the lowest temperatures."]}, "run_times": {"this_property": ["Our DFT code, r²SCAN+rVV10 single point with Bader charges (70 atoms, 60 k-points, spin-polarised): 2.5 min on 16 vCPUs (Intel Xeon)."]}}